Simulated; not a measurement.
{"formula": "Am3NbO6", "space_group": "P2_1/c", "property": "Bader charges", "method": {"name": "r²SCAN, with Bader's analysis of the density", "program": "our DFT code", "known_error": "In our tests on over 100 crystals, our DFT code's and VASP's mean charges of an element differed by 0.01 e in the median, and by about 0.3 e at most, in perchlorates, where our DFT code's match a calculation with all the electrons."}, "notes": ["Sites are numbered by element in the order of the structure's list, and are given only where an element's atoms differ by 0.05 e or more.", "A Bader charge is not an oxidation state: in a salt it's usually smaller, and in an alloy it also counts how the atoms share the space.", "Our own script averages the atoms' charges, and gives any maximum of the density on a bond between two like atoms of a non-metal or metalloid to those atoms.", "The values leave out spin–orbit coupling.", "The remaining notes are on the crystal's structure and ground state.", "Nearly all the compounds of Am from which the hull is built are copies of like elements' compounds, so a missing competing phase is likelier than usual.", "A partly filled 5f shell has several states in r²SCAN, and a calculation can end in one that is up to 0.1 eV per atom above the lowest, with another gap and another ranking of the magnetic orders. In our tests against measurement, r²SCAN bound trivalent americium too weakly, by about 0.8 eV for each Am atom, and tetravalent by 0.4. So it can make americium divalent where it really isn't.", "The ground state's moments on americium are the spins alone, without the orbital moments that spin–orbit coupling brings. In trivalent americium, the usual kind, the orbital moment cancels the spin, so americium may really have no moment.", "r²SCAN puts the filled 5f levels of americium too high and the empty ones too low, so the real gap may be much wider than r²SCAN's, as it was by 1.5 to 2 eV in our tests of three dioxides.", "The ground state's band edges weren't searched for again with spin–orbit coupling, so its gap with that may be too wide. The ground state's two gaps alone don't show whether spin–orbit coupling has inverted the bands.", "With spin–orbit coupling a gap in r²SCAN is usually too narrow, unless the bands are inverted, so it needn't be nearer the real one than the gap without.", "r²SCAN can choose the wrong magnetic order, or give one to a crystal that really has none."], "values": {"mean_charges_e": {"Am": 1.76, "Nb": 2.74, "O": -1.34}, "charges_of_unlike_sites_e": {"Am1": 1.83, "Am2": 1.73}, "mean_basin_volumes_Å3": {"Am": 18.9, "Nb": 9.2, "O": 13.1}}, "structure": {"cell": {"a": 5.812, "b": 5.98, "c": 10.072, "beta": 124.21}, "sites": [["Am", "2a", 0, 0, 0], ["Am", "4e", 0.2713, 0.0578, 0.7497], ["Nb", "2d", 0.5, 0, 0.5], ["O", "4e", 0.1549, 0.0405, 0.2751], ["O", "4e", 0.2877, 0.6853, 0.0634], ["O", "4e", 0.3946, 0.2215, 0.0682]], "relaxed_in": "r²SCAN", "starting_structure": "a guess, made by putting other elements into another crystal's structure, with its cell estimated from like compounds, by learned potentials and a fit to DFT's volumes"}, "ground_state": {"method": "r²SCAN", "program": "our DFT code", "energy_above_hull_meV_per_atom": 11, "magnetic_order": "antiferromagnetic"}, "run_times": {"this_property": ["Our DFT code, r²SCAN single point with Bader charges (40 atoms, 72 k-points, spin-polarised): 2.1 min on 16 vCPUs (AMD EPYC)."]}}